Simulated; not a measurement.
{"formula": "TaMnRh2", "space_group": "I4/mmm", "property": "relaxed structure and formation energy", "method": {"name": "r²SCAN", "program": "dft", "known_error": "On magnetic metals in our tests, it missed measured formation enthalpies by 0.08 eV per atom and volumes by 2% on average. Its competing phases and elements may have used any of our builds. Put on one zero, their energies agreed within 0.13 meV per atom in nine of ten, but about one magnetic run in fifty ended in another state."}, "notes": ["A learned potential took the relaxation's first steps, and DFT finished it. No distortion of lower symmetry was looked for, except any that an order of spins or orbitals brings, so the crystal may be unstable against one.", "The values with spin–orbit coupling rest on a further run, with no atom moved and the spins started along c. All the others leave it out.", "The hull is built from a list of measured and predicted phases of these elements, in the same method. Most of those were relaxed by a learned potential and then loosely by DFT, which in a few left the potential's cell as it was.", "In our tests the cohesive energies of 22 transition metals missed by 0.4 eV per atom on average, and a compound carries its elements' errors in proportion.", "The states at the Fermi level are averaged over about 0.1 eV.", "The formation energy is relative to bcc Ta, antiferromagnetic δ-Mn (lower in r²SCAN than its usual form) and fcc Rh.", "Our list of phases has no other structure of this formula, so none was compared.", "r²SCAN can give a metal moments that are too large, or that the real one lacks, and can choose the wrong order."], "values": {"formation_energy_eV_per_atom": -0.561, "energy_above_hull_meV_per_atom": 0, "cohesive_energy_eV_per_atom": 6.08, "band_gap_eV": 0.0, "states_at_fermi_level_per_eV_per_atom": 0.21, "unenhanced_sommerfeld_coefficient_mJ_per_K2_per_mol_of_atoms": 0.5, "density_g_per_cm3": 12.32, "volume_Å3_per_atom": 14.88, "magnetic_order": "antiferromagnetic", "kind_of_order_is_decided_in_this_method": true, "net_moment_μB_per_formula_unit": 0.0, "formation_energy_with_spin_orbit_eV_per_atom": -0.564, "band_gap_with_spin_orbit_eV": 0.0, "states_at_fermi_level_with_spin_orbit_per_eV_per_atom": 0.19, "dimensions_of_bonding": 3, "is_polar": false, "nearest_neighbours_Å": {"Mn–Rh": 2.7, "Ta–Rh": 2.7}, "neighbours": {"Ta": "8 Rh at 2.70 Å and 4 Mn at 2.92 Å [cuboctahedron]", "Mn": "8 Rh at 2.70 Å and 4 Ta at 2.92 Å [cuboctahedron]", "Rh": "4 Ta at 2.70 Å, 4 Mn at 2.70 Å and 4 Rh at 2.92 Å [cuboctahedron]"}, "lowest_mixture_of_other_formulas": [{"formula": "TaRh2", "space_group": "I4_1/amd", "share_of_atoms": 0.525, "formation_energy_eV_per_atom": -0.633, "structure_is_from": "our own calculations"}, {"formula": "Mn2Rh", "space_group": "Cmcm", "share_of_atoms": 0.375, "formation_energy_eV_per_atom": -0.39, "structure_is_from": "Alexandria"}, {"formula": "Ta3Rh", "space_group": "Pm-3n", "share_of_atoms": 0.1, "formation_energy_eV_per_atom": -0.364, "structure_is_by_analogy": true}], "energy_above_that_mixture_meV_per_atom": -46}, "structure": {"cell": {"a": 4.136, "c": 6.96}, "sites": [["Ta", "2a", 0, 0, 0], ["Mn", "2b", 0, 0, 0.5], ["Rh", "4d", 0, 0.5, 0.25]], "relaxed_in": "r²SCAN", "before_relaxation": {"source": "a calculated one from the Alexandria database", "space_group": "I4/mmm", "cell": {"a": 4.154, "c": 7.001}, "sites": [["Ta", "2a", 0, 0, 0], ["Mn", "2b", 0, 0, 0.5], ["Rh", "4d", 0, 0.5, 0.25]]}}, "notes_on_the_results": {"notes": ["It has no gap, as the valence and conduction bands overlap, by at least 0.24 eV.", "With spin–orbit coupling it has no gap, as the valence and conduction bands overlap by at least 0.22 eV. Without it there is none, as they overlap by at least 0.24 eV. The two overlaps come from different k-points, so a change in them needn't all be the coupling's."]}, "run_times": {"relaxation_and_ground_state": ["The learned potential PET-OMat, first guess at the structure, which DFT may not use (4 atoms): 7 s on 4 vCPUs (AMD EPYC).", "r²SCAN single point, 9 runs (spin-polarised): from 4 s (4 atoms, 800 k-points, light settings) to 95 s (16 atoms, 200 k-points, light settings) on 4 vCPUs, summing to 3.1 min.", "r²SCAN single point, 4 runs (spin-polarised): from 18 s (8 atoms, 500 k-points, light settings) to 44 s (16 atoms, 864 k-points) on 16 vCPUs (Intel Xeon), summing to 2.0 min.", "r²SCAN relaxation (4 atoms, 9×9×9 k-mesh, spin-polarised, 6 steps): 49 s on 4 vCPUs (Intel Xeon).", "r²SCAN relaxation, 3 runs (spin-polarised, 5 steps): from 18 s (4 atoms, 3,456 k-points) to 22 s (16 atoms, 200 k-points) on 16 vCPUs (Intel Xeon), summing to 58 s.", "r²SCAN single point with band energies, 4 runs (16 atoms, 864 k-points, spin-polarised): from 49 s (bands at 45 k-points) to 2.0 min (bands at 338 k-points) on 16 vCPUs (Intel Xeon), summing to 5.4 min.", "r²SCAN single point with density of states (16 atoms, 75 k-points, 600-point k-mesh for the density of states, spin-polarised): 27 s on 16 vCPUs (Intel Xeon).", "r²SCAN+SOC single point with density of states (16 atoms, 75 k-points, 600-point k-mesh for the density of states): 5.1 min on 16 vCPUs (Intel Xeon).", "r²SCAN+SOC single point with band energies (16 atoms, 75 k-points, bands at 10 k-points): 60 s on 16 vCPUs (Intel Xeon).", "Together these used 4.3 vCPU-hours."]}}